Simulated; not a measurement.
{"series": "C in place of As at the dislocations of AlAs", "what_changes": "the dislocation", "about": "These values are gathered from the members' own records, and the series may have further members that aren't given here. A pair of members is compared in the methods that have both. The methods disagree on it if two put it in opposite orders, each by more than any stated margin, and it's otherwise too close to tell if one is within that margin. Signs are counted likewise. A percentage is null where the mean size is within the margin. Agreement between methods doesn't show that they're right.", "quantities": [{"quantity": "the binding energy at the best place found, with the Fermi level at mid-gap unless a note says otherwise, in eV (positive for attraction)", "methods_and_checks": ["Plane-wave PAW DFT, on periodic arrays of dislocations 1 to 4 nm apart. r²SCAN relaxed the structures, and the other methods are single points. This kind of calculation missed its small check against measurements. In Si, r²SCAN binds neutral O 44% and neutral B 90% more strongly than measured, and neutral Au 53% more weakly, though measurements average over sites. A weaker check of sites, mostly against images of nitride alloys, passed with 9 of 10: in eight cases in GaN, AlN and diamond (four from one experiment) r²SCAN puts the solute on the observed side of the core, as its size alone would, and in GaN it picks the dislocation that gathers more Al, but not the one that gathers more Mg. Binding energies in other hosts, and the charge levels, are unchecked."], "members": [{"member": "90° Shockley partial (Al core; double period)", "note": "Its charge is +1 at the core and −1 in the perfect crystal. Its record lists doubts.", "r²SCAN": 0.6}, {"member": "90° Shockley partial (As core; double period)", "note": "Its charge is −1 at the core and −1 in the perfect crystal. Its record lists doubts.", "r²SCAN": 0.98, "HSE06": 0.98, "dielectric-dependent r²SCAN hybrid": 1.02}, {"member": "30° Shockley partial (Al core)", "note": "Its charge is +1 at the core and −1 in the perfect crystal. Its record lists doubts.", "r²SCAN": 0.56, "HSE06": 0.67, "dielectric-dependent r²SCAN hybrid": 0.67}, {"member": "30° Shockley partial (As core)", "note": "Its charge is −1 at the core and −1 in the perfect crystal. Its record lists doubts.", "r²SCAN": 0.63, "HSE06": 0.63, "dielectric-dependent r²SCAN hybrid": 0.66}, {"member": "perfect 60° dislocation (Al core)", "note": "Its charge is −1 at the core and −1 in the perfect crystal. Its record lists doubts.", "r²SCAN": 0.9, "HSE06": 0.9, "dielectric-dependent r²SCAN hybrid": 0.95}, {"member": "perfect 60° dislocation (As core)", "note": "Its charge is +1 at the core and −1 in the perfect crystal. Its record lists doubts.", "r²SCAN": 0.71, "HSE06": 0.92, "dielectric-dependent r²SCAN hybrid": 0.84}]}]}